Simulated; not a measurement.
{"formula": "C16H8N2", "space_group": "P-1", "property": "orbital make-up of the electronic states", "method": {"name": "r²SCAN+rVV10, with Löwdin's projections of the states", "program": "our DFT code", "known_error": "In our tests on 61 crystals, our DFT code and VASP agreed within 0.05 eV on a centre and 1 point on a share nine times in ten, but another choice of orbitals often changes a share by 10 to 60% of itself, and typically moves a centre by 0.1 eV, or by 0.3 for an early metal's d and 0.7 for a metal's p."}, "notes": ["Our DFT code projects the states on free atoms' orbitals, made orthogonal by Löwdin's method, and our own script averages over energy, so counts and shares are approximate.", "A shell's centre is the mean energy of the middle 80% of its filled states, over all its element's atoms, and its marks are the means around their 10% and 90% points. Its count includes its share of the bonds, so a formally empty shell has one too.", "What a shell has below the lowest energy that is counted, as in the 2s bands of N, O and F, is left out, so its count can be short.", "Energies are from the valence-band top, and states are counted down to −12 eV. A shell may have gaps between its marks, so its centre is a mean and needn't be a level. Weight in a distant band can pull a mark far out, and the centre too.", "The shares of the highest filled and the lowest empty state are means over any states that are degenerate with them. Those within 0.3 eV can differ, since a flatter band nearby can outweigh that state.", "The rest of the states lies in shells that aren't named, such as most elements' outer s, or in no orbital, as between the atoms."], "caution": "The crystal's structure or ground state is in some doubt; see the notes after the results.", "values": {"filled_shells": {"C 2p": {"electrons_per_atom": 2.7, "centre_eV": -5.15, "lower_mark_eV": -9.7, "upper_mark_eV": -1.6}, "H 1s": {"electrons_per_atom": 0.7, "centre_eV": -5.98, "lower_mark_eV": -9.9, "upper_mark_eV": -3.4}, "N 2p": {"electrons_per_atom": 3.5, "centre_eV": -3.77, "lower_mark_eV": -4.9, "upper_mark_eV": -2.6}}, "shares_within_0.3_eV_of_the_valence_band_top_percent": {"C 2p": 90, "N 2p": 9, "the rest": 1}, "shares_within_0.3_eV_of_the_conduction_band_bottom_percent": {"C 2p": 83, "N 2p": 15, "the rest": 2}, "shares_of_the_highest_filled_state_percent": {"C 2p": 90, "N 2p": 9, "the rest": 1}, "shares_of_the_lowest_empty_state_percent": {"C 2p": 84, "N 2p": 15, "the rest": 2}}, "structure": {"cell": {"a": 3.739, "b": 8.262, "c": 9.004, "alpha": 72.6, "beta": 78.53, "gamma": 88.38}, "sites": [["C", "2i", 0.0111, 0.2671, 0.4085], ["C", "2i", 0.0473, 0.8461, 0.6758], ["C", "2i", 0.0934, 0.1907, 0.1653], ["C", "2i", 0.2082, 0.4158, 0.3318], ["C", "2i", 0.2969, 0.344, 0.0816], ["C", "2i", 0.3547, 0.4595, 0.1667], ["C", "2i", 0.3812, 0.2747, 0.8328], ["C", "2i", 0.4434, 0.3878, 0.9172], ["H", "2i", 0.0483, 0.1022, 0.1025], ["H", "2i", 0.1001, 0.7655, 0.4652], ["H", "2i", 0.2063, 0.963, 0.6151], ["H", "2i", 0.2574, 0.502, 0.3963], ["N", "2i", 0.327, 0.1835, 0.7632]], "relaxed_in": "r²SCAN+rVV10", "starting_structure": "a measured one from the Crystallography Open Database"}, "ground_state": {"method": "r²SCAN+rVV10", "program": "our DFT code", "energy_above_hull_meV_per_atom": 248, "magnetic_order": "none"}, "notes_on_the_results": {"notes": ["The remaining notes are on the crystal's structure and ground state.", "In our tests on crystals of molecules, so narrow a gap in r²SCAN+rVV10 was typically 25 to 40% narrower than HSE06's, which may itself be too narrow."]}, "run_times": {"this_property": ["Our DFT code, r²SCAN+rVV10 single point with density of states (26 atoms, 84 k-points, 735-point k-mesh for the density of states): 57 s on 16 vCPUs (Intel Xeon)."]}}